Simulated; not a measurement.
{"formula": "Dy(IO3)3·2H2O", "space_group": "P-1", "property": "effective masses", "method": {"name": "r²SCAN+rVV10 without spin–orbit coupling or phonons, as the bare bands' conductivity masses, averaged over each edge's carriers at 300 K", "program": "Our DFT code and BoltzTraP2 26.3.1"}, "notes": ["A carrier's mass is the harmonic mean over directions.", "The distance to the next band is the least at one k-point, among the states within 0.1 eV of the edge.", "Spin–orbit coupling on its heavy atoms can change the masses markedly.", "Real 4f levels, which are left out, can lie within the gap, and then take the place of a band edge.", "Coordinates of k are in the reciprocal axes of the conventional cell.", "The remaining notes are on the crystal's structure and ground state.", "Dy is calculated as trivalent, with its 4f electrons held in the core, so their moment and levels are left out. Its PAW file is pslibrary's, regenerated with an added f projector that was set by agreement with VASP.", "The gap in r²SCAN+rVV10 is usually too narrow, but the 4f levels that are left out, above all Pr's and Tb's, can really lie inside a wide gap, and make the real one narrower still.", "The ground state's values with spin–orbit coupling are our DFT code's without it, plus the changes that VASP finds in r²SCAN, since our DFT code can't add it with our PAW files that hold 4f electrons in the core."], "caution": "Some of these results are doubtful; see the notes after them.", "structure": {"cell": {"a": 6.974, "b": 7.093, "c": 10.473, "alpha": 94.04, "beta": 104.65, "gamma": 109.47}, "sites": [["Dy", "2i", 0.1129, 0.4136, 0.2889], ["H", "2i", 0.1208, 0.2565, 0.9011], ["H", "2i", 0.18, 0.0234, 0.3133], ["H", "2i", 0.1958, 0.0732, 0.893], ["H", "2i", 0.2906, 0.0902, 0.2031], ["I", "2i", 0.2804, 0.7276, 0.0373], ["I", "2i", 0.2793, 0.3542, 0.6677], ["I", "2i", 0.3117, 0.8506, 0.5708], ["O", "2i", 0.0851, 0.63, 0.128], ["O", "2i", 0.0909, 0.8573, 0.6308], ["O", "2i", 0.1038, 0.8066, 0.9115], ["O", "2i", 0.1492, 0.7387, 0.3979], ["O", "2i", 0.227, 0.136, 0.267], ["O", "2i", 0.2242, 0.5596, 0.7488], ["O", "2i", 0.2419, 0.2203, 0.8945], ["O", "2i", 0.2886, 0.4666, 0.5166], ["O", "2i", 0.3935, 0.1134, 0.5425], ["O", "2i", 0.4394, 0.9716, 0.1402], ["O", "2i", 0.4368, 0.5487, 0.2435]], "relaxed_in": "r²SCAN+rVV10", "starting_structure": "a measured one from the Crystallography Open Database"}, "values": {"electron_mass_mₑ": 2.0, "electron_masses_by_direction_mₑ": {"at 3° from [1−10]": 1.1, "at 16° from [111]": 2.0, "at 5° from [11−1]": 7.2}, "electron_mass_within_layers_mₑ": 2.0, "electron_density_of_states_mass_mₑ": 2.2, "effective_density_of_conduction_states_at_300_K_per_cm3": 8.2e+19, "conduction_bottom_at": "zone-boundary point k = (0.5, 0, 0)", "distance_to_the_next_conduction_band_eV": 0.23, "hole_mass_mₑ": 6.7, "hole_masses_by_direction_mₑ": {"at 11° from a": 2.9, "at 8° from b": 13, "at 3° from the normal to the ab plane": 44}, "hole_mass_within_layers_mₑ": 5.5, "hole_density_of_states_mass_mₑ": 9.3, "effective_density_of_valence_states_at_300_K_per_cm3": 7.2e+20, "valence_top_at": "near k = (−0.55, 0.2, 0.02)", "distance_to_the_next_valence_band_eV": 0.05}, "ground_state": {"method": "r²SCAN+rVV10", "program": "our DFT code", "energy_above_hull_meV_per_atom": 0, "magnetic_order_without_4f_moments": "none"}, "notes_on_the_results": {"notes": ["The valence band comes within 0.02 eV of its top at the zone-boundary point k = (0.5, 0, 0) too.", "The remaining notes are on the crystal's structure and ground state.", "Its volume ends 8% smaller than in the measured structure from which it began. The calculation leaves out thermal and zero-point expansion."], "on_the_method": {"known_error": "We have no test on bands as narrow as its holes', whose masses depend strongly on the functional, and whose real carriers often hop as small polarons."}}, "run_times": {"this_property": ["Our DFT code, r²SCAN+rVV10 single point with band energies, 6 runs (38 atoms, 24 k-points): from 9 s (bands at 1 k-point) to 62 s (bands at 320 k-points) on 16 vCPUs, summing to 3.9 min.", "BoltzTraP2, band interpolation and Boltzmann transport (38 atoms, 10 bands, 564 irreducible k-points): 7 s on 4 vCPUs (AMD EPYC).", "Together these used 63 vCPU-minutes."]}}